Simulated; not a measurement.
{"material": "amorphous Hf₄₇La₃₂Zr₂₁ oxide", "family": "amorphous high-κ oxides", "design": {"base": "Hf", "second": "La", "second_percent": 32, "third": "Zr", "third_percent": 21, "fourth": null, "fourth_percent": 0, "nitrogen": 0}, "nominal_atomic_percent": {"Hf": 16.55, "La": 11.27, "O": 64.79, "Zr": 7.39}, "method": "One cell of this glass, which learned potentials quenched from the melt and DFT then relaxed. One cell's values scatter about the glass's. Springs kept the hot anions from pairing. So fast a quench leaves more disorder than a real glass has, and the composition may really crystallise or unmix. VASP then calculated the cells in r²SCAN+rVV10 at one k-point, without spin. A cell counts as relaxed if no force is over 0.15 eV/Å. A learned potential proposes how the ions follow a strain or a field, and directions in which it slides are pinned. That can leave one cell's modulus a fifth too high. The moduli are Voigt's averages, an upper bound. Neighbours are counted within 1.32 times the cation's usual distance to its three nearest anions, and their means are over the cations. The mean bond length averages each kind of bond's median. The formation energy is from the elements' crystals and molecules, whose runs had their own cutoff and k-meshes, with no correction. The electrons' responses are plain r²SCAN's. The spectrum is of independent electrons on a finer mesh, with the empty bands raised by HSE06's shift. Tauc's line is fitted where α is 30,000 to 200,000 per cm, and no gap is given where it ends well below the cells' lowest transitions. The index is at 633 nm, from ε∞ in a finite field, with that spectrum's dispersion.", "check_against_measurements": {"summary": "Against measurements on dense films and bulk glasses of oxides and oxynitrides, this method's mean error, and its root-mean-square error in a change, were: density 1% low and 5% (45 cases); Young's modulus 18% low and 21% (29 cases); index 1% high and 3% (34 cases); dielectric constant κ 3% low and 37% (76 cases); Tauc gap 13% low and 23% (31 cases, and 1 with no value). Over amorphous materials of all sorts, they were 1% high and 2% for 50 bond lengths, and 1% high and 13% for 53 coordination numbers. No formation energy or thermal conductivity was compared.", "properties": {"density": {"bar": "met", "least_change_taken_as_resolved": "12%"}, "Young's modulus": {"bar": "missed, with an error in a change of 21% (23% among films), against a bar of 11% and 64% for predicting no change", "least_change_taken_as_resolved": "26%"}, "refractive index": {"bar": "missed, with an error in a change of 4.1% among films, against a bar of 3.5% and 19% for predicting no change", "least_change_taken_as_resolved": "7%"}, "dielectric constant κ": {"bar": "missed, with an error in a change of 37% (45% among films), against a bar of 15% and 90% for predicting no change", "least_change_taken_as_resolved": "57%"}, "Tauc gap": {"bar": "missed, with an error in a change of 23%, against a bar of 9% and 39% for predicting no change", "least_change_taken_as_resolved": "26%"}, "mean bond length": {"bar": "missed, with an error in a change of 2.7% among films, against a bar of 2% and 22% for predicting no change", "least_change_taken_as_resolved": "4%"}, "mean coordination number": {"bar": "missed, with an error in a change of 13% (15% among films), against a bar of 10% and 69% for predicting no change", "least_change_taken_as_resolved": "17%"}}}, "known_limit": "In the comparison with measurements, five of nine films with much La or Zr had a calculated κ of 1.6 to 1.8 times the measured one, though two of LaLuO₃ had a third too little. So a rise in κ that comes from adding either may not be real.", "atoms_in_the_cell": {"Hf": 16, "La": 12, "O": 64, "Zr": 7}, "density_g_per_cm3": 7.505, "youngs_modulus_gpa": 104.309, "mean_coordination": 6.6, "mean_bond_length_angstrom": 2.264, "formation_energy_ev_per_atom": -3.735, "bulk_modulus_gpa": 93.859, "shear_modulus_gpa": 39.668, "failures": [], "structure_from_the_learned_potential": {"cubic_cell_side_angstrom": 11.164, "positions_angstrom": {"Hf": [[0.426, 3.762, 10.123], [5.447, 1.15, 5.098], [6.72, 7.515, 7.716], [4.595, 11.161, 2.513], [0.182, 3.568, 6.572], [5.224, 8.23, 11.15], [8.22, 9.878, 9.038], [10.384, 5.005, 2.876], [6.109, 6.246, 2.318], [11.004, 0.927, 8.383], [0.748, 9.009, 6.648], [7.632, 5.687, 5.213], [8.186, 2.741, 6.578], [3.271, 2.333, 7.538], [4.617, 4.796, 5.898], [0.056, 8.73, 9.888]], "La": [[7.387, 3.024, 2.378], [1.932, 0.508, 4.861], [1.941, 11.135, 0.303], [4.302, 8.189, 4.682], [0.488, 9.159, 2.769], [2.417, 6.284, 8.423], [3.685, 9.939, 7.942], [2.266, 6.456, 1.046], [8.66, 6.289, 11.075], [8.245, 10.494, 1.26], [5.119, 4.346, 10.778], [8.755, 10.25, 5.712]], "O": [[5.783, 10.259, 1.077], [7.342, 0.992, 5.805], [9.458, 6.182, 4.31], [4.903, 8.178, 7.099], [10.726, 6.792, 9.637], [6.325, 1.064, 3.143], [3.221, 6.308, 6.051], [1.883, 2.584, 6.019], [7.3, 0.141, 10.102], [7.318, 9.445, 7.289], [5.646, 4.366, 1.877], [3.851, 0.616, 6.403], [2.572, 9.283, 5.835], [8.336, 7.256, 6.406], [6.136, 2.241, 11.121], [9.723, 3.129, 3.01], [3.874, 1.668, 3.694], [6.148, 6.332, 0.185], [0.55, 6.991, 6.334], [0.981, 2.18, 0.095], [1.253, 5.052, 2.723], [10.955, 0.004, 1.667], [1.089, 11.082, 7.178], [7.761, 4.168, 10.809], [3.924, 1.086, 0.916], [3.257, 4.28, 1.139], [1.228, 2.091, 2.928], [9.995, 2.526, 9.414], [1.669, 8.62, 8.527], [0.174, 4.568, 4.889], [0.246, 4.872, 8.09], [2.681, 10.391, 2.643], [9.161, 4.629, 6.702], [1.863, 5.095, 10.276], [3.705, 4.279, 7.87], [4.044, 1.184, 9.068], [10.145, 8.761, 7.877], [1.301, 2.481, 8.485], [9.177, 0.124, 7.992], [10.425, 7.033, 1.99], [11.091, 9.904, 5.033], [10.575, 4.268, 0.707], [8.102, 5.497, 2.326], [4.075, 9.889, 10.335], [9.306, 9.169, 10.604], [3.8, 7.086, 10.332], [0.282, 10.815, 9.815], [7.252, 2.714, 8.278], [6.964, 7.445, 4.061], [2.08, 7.484, 3.54], [8.81, 1.618, 0.873], [7.527, 8.03, 1.435], [6.235, 5.694, 6.814], [8.199, 6.511, 8.82], [9.097, 9.577, 3.298], [3.17, 4.466, 4.372], [10.132, 2.003, 6.522], [1.167, 8.714, 0.401], [7.446, 3.643, 4.938], [6.569, 8.546, 9.598], [4.919, 2.832, 6.139], [5.011, 10.379, 4.41], [4.578, 7.578, 1.945], [5.62, 5.51, 4.287]], "Zr": [[9.881, 6.448, 7.679], [8.694, 7.64, 3.026], [1.698, 5.935, 4.713], [10.763, 2.04, 1.603], [5.234, 0.519, 10.607], [8.044, 2.389, 10.102], [2.808, 3.321, 2.769]]}}, "structure_relaxed_by_dft": {"cubic_cell_side_angstrom": 11.102, "positions_angstrom": {"Hf": [[0.404, 3.798, 10.031], [5.459, 1.132, 5.108], [6.672, 7.467, 7.665], [4.616, 11.061, 2.543], [0.189, 3.548, 6.536], [5.22, 8.187, 0.033], [8.162, 9.828, 8.989], [10.335, 4.974, 2.821], [6.015, 6.13, 2.323], [10.952, 0.952, 8.349], [0.745, 8.993, 6.62], [7.595, 5.617, 5.196], [8.165, 2.702, 6.559], [3.272, 2.334, 7.534], [4.595, 4.74, 5.881], [0.039, 8.712, 9.855]], "La": [[7.333, 2.987, 2.311], [1.942, 0.55, 4.838], [1.952, 11.079, 0.341], [4.239, 8.13, 4.633], [0.463, 9.092, 2.789], [2.451, 6.309, 8.355], [3.694, 9.874, 7.927], [2.233, 6.441, 1.004], [8.594, 6.265, 11.003], [8.193, 10.47, 1.287], [5.049, 4.315, 10.605], [8.702, 10.172, 5.668]], "O": [[5.746, 10.171, 1.071], [7.349, 0.959, 5.795], [9.379, 6.125, 4.257], [4.803, 8.039, 7.115], [10.639, 6.779, 9.576], [6.399, 0.965, 3.104], [3.169, 6.201, 6.021], [1.935, 2.655, 5.979], [7.232, 0.156, 10.048], [7.216, 9.417, 7.258], [5.459, 4.257, 1.959], [3.858, 0.613, 6.413], [2.56, 9.246, 5.806], [8.289, 7.245, 6.342], [6.095, 2.247, 11.087], [9.69, 3.089, 2.986], [3.966, 1.645, 3.703], [6.076, 6.252, 0.204], [0.518, 6.99, 6.293], [0.937, 2.168, 0.012], [1.263, 4.998, 2.664], [10.895, 0.005, 1.705], [1.114, 11.06, 7.155], [7.705, 4.137, 10.748], [3.921, 1.124, 1.002], [3.203, 4.217, 0.953], [1.363, 2.062, 2.818], [9.912, 2.612, 9.253], [1.654, 8.616, 8.493], [0.151, 4.531, 4.84], [0.257, 4.882, 8.024], [2.701, 10.304, 2.695], [9.106, 4.602, 6.667], [1.806, 5.155, 10.185], [3.781, 4.254, 7.943], [3.978, 1.197, 9.091], [10.057, 8.778, 7.837], [1.292, 2.513, 8.414], [9.101, 0.19, 8.01], [10.33, 6.993, 1.962], [11.043, 9.921, 5.012], [10.495, 4.284, 0.682], [7.99, 5.437, 2.305], [4.006, 9.854, 10.339], [9.238, 9.141, 10.574], [3.801, 7.055, 10.264], [0.289, 10.774, 9.779], [7.151, 2.686, 8.222], [6.879, 7.39, 4.047], [2.049, 7.425, 3.521], [8.807, 1.61, 0.812], [7.431, 7.998, 1.404], [6.215, 5.633, 6.792], [8.13, 6.482, 8.753], [9.028, 9.501, 3.302], [3.216, 4.428, 4.264], [10.111, 1.963, 6.432], [1.15, 8.677, 0.421], [7.403, 3.568, 4.908], [6.519, 8.496, 9.562], [4.907, 2.798, 6.144], [5.034, 10.295, 4.444], [4.527, 7.52, 1.971], [5.61, 5.442, 4.297]], "Zr": [[9.839, 6.434, 7.613], [8.583, 7.584, 2.995], [1.699, 5.83, 4.639], [10.744, 2.035, 1.586], [5.198, 0.529, 10.583], [7.996, 2.363, 10.01], [2.978, 3.264, 2.635]]}}, "run_times": ["melt and quench on the learned potential PET-MAD-S 1.6 (with VASP's single points, to correct its pressure), 6 runs (97 to 102 atoms): 8,761 to 9,878 s each on 4 vCPUs (AMD EPYC).", "r²SCAN+rVV10 relaxation in VASP, 6 runs (97 to 102 atoms): 605 to 1,411 s each on 16 vCPUs (AMD EPYC, Intel Xeon).", "r²SCAN response to a field in VASP, 4 runs (97 to 102 atoms): 1,851 to 4,031 s each on 16 vCPUs (AMD EPYC, Intel Xeon).", "r²SCAN+rVV10 force constants in VASP, 4 runs (97 to 102 atoms): 810 to 1,510 s each on 16 vCPUs (AMD EPYC, Intel Xeon).", "r²SCAN+rVV10 elastic constants in VASP, 6 runs (97 to 102 atoms): 799 to 3,942 s each on 16 vCPUs (AMD EPYC, Intel Xeon).", "HSE06 levels in VASP, 4 runs (97 to 102 atoms): 253 to 614 s each on 16 vCPUs (AMD EPYC, Intel Xeon).", "r²SCAN optical spectrum in VASP, 4 runs (97 to 102 atoms): 881 to 1,941 s each on 16 vCPUs (AMD EPYC, Intel Xeon)."]}